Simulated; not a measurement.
{"formula": "YMg2Au", "space_group": "Cmcm", "property": "Mössbauer parameters", "of": {"nucleus": "197Au"}, "method": {"name": "r²SCAN", "program": "dft", "known_error": "Those of linear gold(I) were 11 to 38% too small, and those of square-planar gold(III) up to 1.9 mm/s off, most of all where the measured one is near zero."}, "notes": ["Spin–orbit coupling is left out, which can move the gradients at and beside Au. In our tests it moved some heavy elements' by next to nothing, and Bi's in Bi₂Se₃ by over half.", "The line was fitted to shifts from −1.47 to +2.45 mm/s, so one outside that range may be further off."], "values": {"sites": {"Au": {"isomer_shift_mm_per_s": null, "quadrupole_splitting_mm_per_s": 0.74, "Vzz_1e21_V_per_m2": 6.83, "asymmetry": 0.33, "Vzz_axis": "along b (towards a neighbouring Y)"}}}, "structure": {"cell": {"a": 4.348, "b": 10.352, "c": 8.09}, "sites": [["Y", "4c", 0, 0.058, 0.25], ["Mg", "8f", 0, 0.3523, 0.0549], ["Au", "4c", 0, 0.7671, 0.25]], "relaxed_in": "r²SCAN", "starting_structure": "a calculated one from the Alexandria database"}, "ground_state": {"method": "r²SCAN", "program": "dft", "energy_above_hull_meV_per_atom": 13, "magnetic_order": "none"}, "notes_on_the_results": {"notes": ["The parameters are for atoms at rest. Velocities are for the γ ray of 77.3 keV. The splitting has the sign of eQVzz, for the ground level's tabulated quadrupole moment Q of +547 mb (Stone, IAEA, INDC(NDS)-0833, 2021).", "At Au the isomer shift comes out as +6.12 mm/s.", "By Löwdin's projections in the DFT code, Au's d orbitals hold 9.72 electrons, and dxy + dx²−y² − (dxz + dyz)/2 − dz² is +0.04, with z along the axis of Vzz. These counts move charge from anions to cations, so they compare only between sites with like neighbours, and to about 0.03 electron. A positive imbalance makes Vzz more positive, but uneven p orbitals, which aren't counted, often outweigh it.", "The isomer shift is against a source in Pt, from the density at the nucleus by a straight line that is fitted to the measured shifts of 12 sites. It misses those by nearly a fifth of their range, so the shift isn't given as a value."]}, "run_times": {"this_property": ["r²SCAN single point with electric field gradients (8 atoms, 2,240 k-points): 64 s on 4 vCPUs (Intel Xeon).", "r²SCAN single point with electric field gradients on a coarser k-mesh as a check (8 atoms, 1,024 k-points): 38 s on 4 vCPUs (Intel Xeon).", "r²SCAN single point (8 atoms, 480 k-points): 21 s on 4 vCPUs (AMD EPYC).", "Together these used 8.2 vCPU-minutes."]}}